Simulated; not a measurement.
{"formula": "HgCl2", "space_group": "Pnma", "property": "relaxed structure and ground state", "method": {"name": "rev-vdW-DF2", "program": "VASP 6.6.1", "in_general": "The crystal is relaxed with density functional theory in VASP, a plane-wave PAW code, using rev-vdW-DF2, a nonlocal van der Waals functional, with spin. DFT starts from a learned potential's guess (PET-MAD or PET-OMat) where that lies near the starting structure, and from the starting structure too where the guess goes far. A few collinear magnetic orders are tried wherever a moment survives, and the relaxation keeps the starting symmetry unless such an order lowers it. All this is at 0 K, for perfectly ordered crystals, without zero-point energy, spin–orbit coupling or a Hubbard U. VASP gives the energies, forces and stresses, and our own optimiser moves the atoms and the cell, with the stress corrected for the finite cutoff."}, "structure": {"cell": {"a": 12.663, "b": 6.029, "c": 4.315}, "sites": [["Hg", "4c", 0.127, 0.25, 0.0372], ["Cl", "4c", 0.2714, 0.25, 0.367], ["Cl", "4c", 0.4839, 0.25, 0.797]], "relaxed_in": "rev-vdW-DF2", "starting_structure": "a measured one from the Crystallography Open Database", "before_relaxation": {"space_group": "Pnma", "cell": {"a": 12.735, "b": 5.963, "c": 4.325}, "sites": [["Hg", "4c", 0.126, 0.25, 0.05], ["Cl", "4c", 0.255, 0.25, 0.406], ["Cl", "4c", 0.496, 0.25, 0.806]]}}, "values": {"volume_Å3_per_atom": 27.45, "density_g_per_cm3": 5.47, "formation_energy_eV_per_atom": -0.732, "band_gap_eV": 2.65, "least_direct_gap_eV": 2.65, "magnetic_order": "none"}, "measured": ["Measured at an unlisted temperature: a = 12.735 Å, b = 5.963 Å and c = 4.325 Å (Wyckoff, Crystal Structures, volume 1, 1963; COD 9009212). The relaxed volume is 0.3% larger. In the measured cell, the relaxed fractional coordinates put every atom within 0.27 Å of its measured place."], "notes_on_the_results": {"notes": ["Relaxed HgCl₂: space group Pnma, 12 atoms in the primitive cell, 27.45 Å³ per atom, 5.47 g/cm³", "Neighbours: Hg has 2 Cl at 2.31 and 2.32 Å (179° apart) [4 more Cl at 3.36 to 3.42 Å]. Cl1 has 1 Hg at 2.32 Å. Cl2 has 1 Hg at 2.31 Å.", "The strongest bonds, judged by their lengths, form separate HgCl₂ groups, and the shortest contact between those is Cl–Cl at 3.27 Å.", "DFT ends in this structure both from the starting structure and from a learned potential's guess.", "Formation energy: −0.732 eV per atom, from β-Hg (space group I4/mmm; rev-vdW-DF2 puts this form 18 meV per atom lower than α-Hg) and Cl₂ molecules.", "Magnetism: no moments survive from a start with parallel spins.", "Band gap (rev-vdW-DF2): 2.65 eV, direct, at Γ."]}, "run_times": {"this_calculation": ["VASP, rev-vdW-DF2 single point, 2 runs (12 atoms, spin-polarised, light settings): 51 s (12 k-points) and 56 s (18 k-points) on 16 vCPUs (AMD EPYC).", "The learned potential PET-OMat, finite-difference Hessian to precondition DFT's relaxation, 3 runs (12 atoms): 10 to 12 s each on 4 vCPUs (Intel Xeon), summing to 34 s.", "VASP, rev-vdW-DF2 relaxation, 3 runs (12 atoms): from 3.7 min (64 k-points, 3 steps) to 6.2 min (12 k-points, 8 steps) on 16 vCPUs (AMD EPYC), summing to 14 min.", "VASP, rev-vdW-DF2 single point with band energies (12 atoms, 30 k-points, bands at 76 k-points): 2.4 min on 16 vCPUs (Intel Xeon).", "Together these used 4.9 vCPU-hours."]}}